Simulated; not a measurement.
{"step": "CHCHCCH* → CHCHC* + CH*", "face": "Rh(211)", "about": "Part of a network of reactions for the thermal atomic layer deposition of Rh on itself. The slab was cut from the crystal at rev-vdW-DF2's lattice (a = 3.811 Å), and is 8.4 Å thick, with its lowest 50% of atoms held. It has (111) terraces three atoms wide, between (100) steps. In rev-vdW-DF2's tests of this slab with Cl, CO and an adatom, a finer k-mesh than the energies' moved an energy of adsorption by up to 0.02 eV (1.3%), a wider cell (where the site was the same) by 0.006 eV (0.4%), and more held layers by 0.03 eV (1.7%), where the percentages are of those energies' mean size. The clean slab has no moment in rev-vdW-DF2, but r²SCAN+rVV10 has a magnetic state that is 2 meV an atom lower, which isn't used.", "method": "Plane-wave PAW DFT in our DFT code. rev-vdW-DF2 made the structures and vibrations, from starts that learned potentials proposed, and r²SCAN+rVV10, optB88-vdW and RPBE are single points on those structures. optB88-vdW is close kin to rev-vdW-DF2, so their agreement shows little, and RPBE has no dispersion, so it binds large fragments too weakly. A star marks what is adsorbed. Each fragment is alone in its cell on a clean face, where a film that grows is crowded and rough. Energies are electronic, with no zero-point energy unless they say so. The slab is Rh72, with its lowest 36 atoms held, in a cell of 1.07 nm² by 25 Å, with a dipole correction. Its k-mesh is 2×2 shifted for structures and 3×3 for energies, which are extrapolated from a Gaussian smearing of 0.2 eV. Each energy had a search for lower electronic states. rev-vdW-DF2's also tested for a magnet, and the other methods have spin only where it found one. Wavenumbers are with the slab held still, so by the reduced mass the stretch of a bond to one of its atoms is too low, by up to about half where that atom is much the lighter. Reactants and products are each at their lowest found, and apart, from runs that aren't among those timed here. Atoms count as bonded within 1.22 times the sum of their covalent radii plus 0.1 Å, and hollows of different stacking aren't told apart.", "search": "The learned potential PET-MAD began 18 scans and 40 guesses with the bonds half made, and refined the lowest, which it also tried at 24 other places. Another learned potential climbed from 32 copies of the lowest tops. DFT tried 3 of the lowest paths, and a lower one may exist. Moves between sites and conformers are taken to be faster than the step. One calculator jumped between all these structures, which is the likely cause of any warning on its trajectory's energy.", "known_errors": ["Against 15 barriers of small molecules on Ru, Rh, Ir and NiAl, derived from measurements (three are those of functionals that match molecular beams, one of them RPBE), the mean absolute error was 0.41 eV (46% of the mean size) in rev-vdW-DF2, 0.50 (55%) in r²SCAN+rVV10, 0.35 (39%) in optB88-vdW and 0.16 (18%) in RPBE. On average rev-vdW-DF2 put the 7 from the gas 0.56 eV (77%) too low, the 5 splittings on the surface 0.29 eV (31%) too low and the 3 recombinations 0.28 eV (22%) too high. In rev-vdW-DF2, 29 differences between them of over 0.2 eV (0.87 on average) were 58% off, and 86% had the right sign. So rev-vdW-DF2 missed our pass mark (0.2 eV and 25%, with differences under 50% off and 85% right in sign). RPBE met it. Trends between faces are barely tested. No measured case had a halogen, a precursor or a large ligand, or was on Mo or a silicide.", "A random 162 steps were searched again on PET-MAD alone, about three times as hard and from another seed. In rev-vdW-DF2 its top was over 0.1 eV lower (about 14% of a typical barrier) in 24, and that much higher in 11. Only 10 of the lower ones were converged saddles that lead to the products, and those were at most 0.5 eV lower.", "As a test of the program alone, VASP made r²SCAN+rVV10 single points on the same structures for 1099 steps of smaller fragments without spin. Its barriers differed from our DFT code's by a mean 0.004 eV (0.6% of their mean size), and by at most 0.03."], "outcome": "The top is a saddle that was converged on DFT's forces, with a negative curvature along its mode. DFT relaxations from its two sides gave the structures before and after it. Those could stop at 0.05 eV/Å, so either may be a shelf and no true minimum. The C–C distance is already 2.23 Å in the minimum before this saddle, which is past what counts as a bond. DFT also followed that first stretch, and its top lies 0.02 eV lower in rev-vdW-DF2.", "top_above_the_reactants_eV": {"rev-vdW-DF2": 0.63, "r²SCAN+rVV10": 0.66, "optB88-vdW": 0.62, "RPBE": 0.57, "range": "0.09 eV, 15% of their mean size (0.04 eV without RPBE)"}, "reaction_energy_eV": {"rev-vdW-DF2": -0.59, "r²SCAN+rVV10": -0.68, "optB88-vdW": -0.54, "RPBE": -0.61, "range": "0.14 eV, 23% of their mean size (0.14 eV without RPBE)", "signs": "agree"}, "rates": {"about": "By transition-state theory, at kT/h over the highest in free energy of the top and the two sides, with no tunnelling, diffusion or count of equivalent paths. Where two fragments meet, a constant is per site, and is to be multiplied by both coverages. The adsorbate's atoms vibrate harmonically on a rigid slab, with imaginary modes and those under 50 cm⁻¹ raised to that, which understates the entropy of what is loosely bound.", "°C": [200, 300, 400], "forward": {"rev-vdW-DF2_zero_point_change_to_the_top_eV": -0.03, "rev-vdW-DF2_prefactor_over_the_top_at_300_°C_per_s": "3.8e+12", "log10_rate_constant_per_s": {"rev-vdW-DF2": [6.2, 7.3, 8.2], "r²SCAN+rVV10": [5.9, 7.1, 7.9], "optB88-vdW": [6.3, 7.4, 8.2], "RPBE": [6.8, 7.8, 8.6], "range": [0.9, 0.7, 0.7], "range_without_RPBE": [0.4, 0.3, 0.3]}}, "backward": {"rev-vdW-DF2_zero_point_change_to_the_top_eV": 0.01, "rev-vdW-DF2_prefactor_over_the_top_at_300_°C_per_s": "4.2e+12", "log10_rate_constant_per_s": {"rev-vdW-DF2": [-0.4, 1.8, 3.4], "r²SCAN+rVV10": [-1.7, 0.8, 2.6], "optB88-vdW": [0.2, 2.4, 3.9], "RPBE": [-0.1, 2.1, 3.7], "range": [1.9, 1.6, 1.3], "range_without_RPBE": [1.9, 1.6, 1.3]}}}, "in_rev-vdW-DF2": {"apart": {"CHCHCCH*": "C to 2 Rh (×2); C to 1 Rh; C to 3 Rh", "CH*": "C to 4 Rh", "CHCHC*": "C to 3 Rh; C to 1 Rh; C to 2 Rh"}, "along_the_path": {"before": {"eV_against_the_top_on_the_structures_mesh": -0.11, "parting_C1–C3_Å": 2.23, "bonded": "C to 3 Rh (×2); C to 1 Rh; C to 2 Rh"}, "top": {"eV_against_the_top_on_the_structures_mesh": 0.0, "parting_C1–C3_Å": 2.39, "bonded": "C to 3 Rh (×2); C to 1 Rh; C to 2 Rh"}, "after": {"eV_against_the_top_on_the_structures_mesh": -0.55, "parting_C1–C3_Å": 2.81, "bonded": "C to 3 Rh (×2); C to 1 Rh; C to 2 Rh"}}, "at_the_top": {"bonds_to_the_slab_Å": {"C1–Rh(s)": [1.9, 2.01, 2.04], "C3–Rh(s)": [1.89, 1.97, 2.52], "C4–Rh(s)": [2.28], "C6–Rh(s)": [1.99, 2.12]}, "own_bonds_Å": {"C1–H2": 1.1, "C3–C4": 1.44, "C4–H5": 1.1, "C4–C6": 1.43, "C6–H7": 1.1}, "bader_charge_e": -0.68, "bader_charges_e": {"C1": -0.32, "H2": 0.09, "C3": -0.27, "C4": -0.07, "H5": 0.07, "C6": -0.23, "H7": 0.06}, "work_function_eV": {"clean": 5.15, "with_it": 4.72}, "d_band_centre_of_the_bonded_atoms_when_clean_eV": -1.78, "largest_move_of_a_slab_atom_Å": 0.29, "wavenumbers_cm-1": "145i 269 319 342 354 462 487 570 602 616 726 728 820 836 995 1125 1169 1300 2974 2994 3000", "structure_Å": "C1 0.00 0.00 0.38; H2 -0.27 -0.21 1.42; C3 1.28 -2.01 0.23; C4 0.77 -2.75 1.35; H5 1.45 -2.90 2.19; C6 -0.61 -3.12 1.47; H7 -0.96 -3.44 2.46; Rh(s) -0.58 -1.10 -1.20; Rh(s) -0.25 1.59 -0.64; Rh(s) 1.86 -0.25 -0.43; Rh(s) 1.55 -2.89 -1.43; Rh(s) 0.15 -4.57 0.12; Rh(s) -2.02 -2.89 0.09"}}, "run_times": ["a search for a fragment's poses with the learned potential PET-MAD (79 atoms): 487 s on 16 vCPUs (AMD EPYC).", "a search for a step's saddles with the learned potential PET-MAD (79 atoms): 787 s on 16 vCPUs (Intel Xeon).", "rev-vdW-DF2 search for a saddle and its ends in our DFT code, with the learned potential PET-MAD choosing the steps, 2 runs (79 atoms): 693 to 748 s each on 16 vCPUs (AMD EPYC).", "rev-vdW-DF2 relaxation of a slab in our DFT code (72 atoms): 34 s on 16 vCPUs (AMD EPYC).", "rev-vdW-DF2 single point on a slab in our DFT code, with a search for lower electronic states, 3 runs (72 to 79 atoms): 25 to 437 s each on 16 vCPUs (AMD EPYC).", "r²SCAN+rVV10 single point on a slab in our DFT code, with a search for lower electronic states, 2 runs (72 to 79 atoms): 122 to 314 s each on 16 vCPUs (AMD EPYC, Intel Xeon).", "optB88-vdW single point on a slab in our DFT code, with a search for lower electronic states, 2 runs (72 to 79 atoms): 38 to 52 s each on 16 vCPUs (AMD EPYC).", "RPBE single point on a slab in our DFT code, with a search for lower electronic states, 2 runs (72 to 79 atoms): 29 to 72 s each on 16 vCPUs (AMD EPYC, Intel Xeon).", "searches for saddles and their ends with a learned potential, and not DFT (79 atoms): 18 s on one shared H100.", "rev-vdW-DF2 force constants of an adsorbate by finite differences in our DFT code, 2 runs (79 atoms): 354 to 615 s each on 16 vCPUs (AMD EPYC)."]}